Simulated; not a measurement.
{"formula": "SrW2O6", "space_group": "C2/m", "property": "band gap", "method": {"name": "HSE06, without phonons or spin–orbit coupling", "program": "dft", "known_error": "In our one test on a magnet of a 4d or 5d metal HSE06's gap was about 2 eV wider than the measured one, and in 44 magnetic insulators of 3d metals it missed by 0.7 eV on average."}, "notes": ["The least direct gap is taken within one spin.", "Spin–orbit coupling, which is left out, may change this gap.", "An atomic sphere holds only a third to three quarters of a 4d or 5d ion's spin.", "Coordinates of k are in the reciprocal axes of the conventional cell.", "The remaining notes are on the crystal's structure and ground state.", "The gap in r²SCAN+U may be too narrow, but a U on Mo or W can also open a gap in a crystal that is really a metal.", "The magnetic orders were compared without spin–orbit coupling, which is strong on W, and can change which is lowest.", "r²SCAN+U can choose the wrong magnetic order, or give one to a crystal that really has none.", "A U can give moments to a compound with one d electron that really has none, as it does the metal SrVO₃, and VO₂, whose ions really pair."], "caution": "Some of these results are doubtful; see the notes after them.", "structure": {"cell": {"a": 5.12, "b": 9.611, "c": 5.268, "beta": 92.08}, "sites": [["Sr", "2a", 0, 0, 0], ["W", "4h", 0, 0.3416, 0.5], ["O", "4i", 0.3827, 0, 0.7074], ["O", "8j", 0.1911, 0.1863, 0.2993]], "relaxed_in": "r²SCAN+U (U = 3 eV on W)", "starting_structure": "a calculated one from the Alexandria database"}, "values": {"band_gap_eV": 1.84, "gap_type": "indirect", "valence_top_at": "zone-boundary point k = (0, 0, 0.5)", "conduction_bottom_at": "zone-boundary point k = (0.5, 0.5, 0)", "least_direct_gap_eV": 1.91, "least_direct_gap_at": "zone-boundary point k = (0.5, 0.5, 0)", "band_gap_with_spin_orbit_eV": null, "sizes_of_the_largest_moments_within_atomic_spheres_μB": {"W": 0.44}}, "ground_state": {"method": "r²SCAN+U", "program": "dft", "energy_above_hull_meV_per_atom": 80, "band_gap_eV": 1.92, "band_gap_with_spin_orbit_eV": 1.91, "magnetic_order": "ferromagnetic", "kind_of_order_is_decided_in_this_method": false}, "notes_on_the_results": {"notes": ["Both edges belong to the majority spin.", "HSE06 can hold up moments and open a false gap in a compound of a 4d or 5d metal that is really a metal, as many ruthenates and molybdates are.", "HSE06 with spin–orbit coupling isn't set up here for magnets. The change that the coupling makes in r²SCAN+U would leave a gap of 1.83 eV, but what it does to this partly filled shell there needn't hold in HSE06.", "The remaining notes are on the crystal's structure and ground state.", "Started from a learned potential's guess instead, DFT relaxes the crystal into another form, with space group C2/m and 14.03 Å³ per atom, which is 4 meV per atom lower.", "Two compounds that might be among its lowest competing phases, W₈O₂₁ (from the Materials Project, space group Pbam, with 116 atoms in its primitive cell) and W₂₅O₇₃ (from the Materials Project, space group P2/c, with 196 atoms in its primitive cell), went uncalculated, so the energy above the hull may be too low.", "The magnetic order is undecided, since the lowest states are too close to rank with confidence.", "The gap depends on the order: in r²SCAN+U and on the same k-points, another state, with opposed spins and no net moment, has a gap that is 0.14 eV wider.", "A U works against bonds between atoms of Mo or W, and favours moments in their place: in our tests with r²SCAN, it removed the pairs of MoO₂'s measured structure, and took the real La₂Mo₂O₇ from 9 to 67 meV per atom above the hull. Here such atoms have moments and lie near enough to bond, so those moments, the structure and any gap may be false, and the crystal may seem more stable than it is."]}, "run_times": {"this_property": ["HSE06 single point with band energies, 2 runs (9 atoms, 4×4×4 k-mesh, bands at 3 k-points, spin-polarised): 61 to 66 s each on 16 vCPUs (AMD EPYC).", "PBEsol+U single point, 2 runs (9 atoms, 3×3×3 k-mesh, spin-polarised): 3 s each on 4 vCPUs (AMD EPYC).", "PBEsol+U search for the lowest filling of the orbitals (9 atoms, 3×3×3 k-mesh, spin-polarised, light settings): 21 s on 4 vCPUs (AMD EPYC).", "Together these used 36 vCPU-minutes."]}}